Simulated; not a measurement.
{"material": "amorphous Zr₅₉Hf₄₁ oxide", "nominal_atomic_percent": {"Hf": 13.67, "O": 66.67, "Zr": 19.67}, "how_its_cells_were_made": "The learned potential PET-MAD-S 1.6 cooled 6 melts of about 102 atoms (starting temperature 4100 to 4400 K) at 90 to 290 K/ps, with its pressure corrected to DFT's, to 45% of their starting temperature, and then to 300 K in a few ps. VASP, in r²SCAN+rVV10 without spin, then relaxed each glass's atoms and volume at 0 K. Springs kept the hot anions from pairing. So fast a quench leaves more disorder than a real glass has, and the composition may really crystallise or unmix.", "cells": 6, "density": {"method": "The volume that VASP's r²SCAN+rVV10 gave after the learned potential's quench.", "known_error": "It was 4% from the measured density (root mean square) in 45 oxide glasses and dense films.", "g_per_cm3": 7.12}, "thermal_conductivity": {"method": "Calculated by the harmonic theory of Allen and Feldman, in r²SCAN+rVV10 without spin, by our plane-wave PAW DFT code. That relaxed each cell's atoms again at its volume, to 0.003 eV/Å, and found its force constants by perturbation theory, at 500 eV and Γ. They were interpolated to 4×4×4 wavevectors, with the long-ranged forces of the Born charges. A mode's diffusivity sums its couplings to the others by the heat flux, and we gave that sum's delta function a Gaussian's standard deviation of 1.1 meV, which is four spacings of the lower half of the modes. The modes have Bose–Einstein statistics, and the structure is frozen at every temperature. Anharmonicity, the long free paths of sound waves, any electrons' heat and a film's interfaces are left out.", "known_error": "It usually reads low, and it failed its check on films. For about 55 bulk oxide glasses at room temperature, it gave a median 0.8 of the measured value, and 0.65 to 1.1 for eight in ten. About a quarter of those were measured as diffusivities, which we multiplied by our own heat capacities. For 19 oxide and nitride films the median was 0.8 too, but that range was 0.5 to 1.6, and it predicted the changes between one laboratory's films no better than assuming none. In–Zn and In–Ga–Zn oxides read 0.45 to 0.75, and no oxide of Hf or Zr could be checked. Other temperatures are nearly unchecked, and the cold values can be much lower still, as Si₃N₄'s was at 100 K.", "numerical_tests": "In tests on three to fourteen oxide cells each, other k-points, a higher cutoff or HSE06 moved the value at 300 K by under 2%. Twice the atoms moved Al₂O₃'s by 2%, and SiO₂'s by −1 ± 8%. VASP's force constants, with our own sum, agreed within 3% in two cells.", "cautions": ["Some of these results are doubtful; see the notes after them."], "at_300_k_w_per_m_k": 0.945, "its_standard_error_over_the_cells": 0.02, "by_cell_at_300_k_w_per_m_k": {"1": 0.905, "2": 0.941, "3": 0.96, "4": 0.949, "5": 0.902, "6": 1.01}, "thermal_diffusivity_at_300_k_mm2_per_s": 0.371, "by_temperature_w_per_m_k": {"100 K": 0.447, "150 K": 0.636, "200 K": 0.776, "250 K": 0.875, "300 K": 0.945, "400 K": 1.03, "500 K": 1.08, "600 K": 1.11}, "notes_on_the_results": {"cautions": ["In cells 4 and 5, some interpolated modes away from Γ are imaginary, and are left out."]}}, "minimum_thermal_conductivity": {"method": "Cahill and Pohl's formula, for comparison, with the speeds of sound from Voigt's averages of VASP's r²SCAN+rVV10 elastic constants. For those a learned potential proposed how the ions follow a strain.", "known_error": "For about 75 oxides and nitrides, the value at 300 K was a median 1.0 times the measured one, and 0.7 to 1.6 for eight in ten. Such cells' Young's moduli average about a fifth under the measured ones, so the speeds are probably a tenth low.", "longitudinal_and_transverse_speeds_km_per_s": [5.45, 2.73], "at_300_k_w_per_m_k": 1.0, "at_high_temperature_w_per_m_k": 1.1}, "thermodynamics": {"method": "Our harmonic sums over the same r²SCAN+rVV10 modes of our DFT code, at constant volume.", "known_error": "They weren't checked against measurements. They leave out anharmonicity, expansion, the glass transition and the configurational entropy.", "heat_capacity_j_per_g_k": {"100 K": 0.142, "150 K": 0.22, "200 K": 0.28, "250 K": 0.325, "300 K": 0.357, "400 K": 0.398, "500 K": 0.421, "600 K": 0.435}, "vibrational_entropy_at_300_k_j_per_k_and_mole_of_atoms": 19.4, "zero_point_energy_mev_per_atom": 67.8}, "vibrations": {"method": "Our sums over the same harmonic r²SCAN+rVV10 modes and Allen–Feldman diffusivities of our DFT code, with the cells pooled. A participation ratio is 1 where all atoms share a mode's energy equally.", "known_error": "They weren't checked against measurements. In four cells of various glasses, VASP's wavenumbers agreed within about 5 cm⁻¹ (root mean square). So small a cell describes the lowest band poorly, and overstates a localised mode's participation ratio.", "columns": ["per cent of the modes", "their mean diffusivity in mm²/s", "per cent of the conductivity at 300 K", "their mean participation ratio at Γ", "per cent of the infrared intensity at Γ, by the Born charges of every cell"], "by_wavenumber_per_cm": {"0 to 50": [1.4, 1.057, 5.2, 0.15, 0.1], "50 to 100": [6.3, 0.538, 11.9, 0.24, 0.8], "100 to 150": [9.3, 0.43, 13.8, 0.27, 1.3], "150 to 200": [8.8, 0.406, 11.9, 0.35, 3.5], "200 to 250": [8.8, 0.358, 10.2, 0.39, 7.7], "250 to 300": [8.8, 0.331, 9.0, 0.41, 12.0], "300 to 350": [7.6, 0.318, 7.1, 0.42, 15.3], "350 to 400": [7.5, 0.324, 6.6, 0.39, 15.3], "400 to 450": [7.6, 0.335, 6.4, 0.38, 14.4], "450 to 500": [7.2, 0.316, 5.3, 0.35, 9.2], "500 to 550": [6.5, 0.291, 4.0, 0.33, 7.1], "550 to 600": [5.7, 0.281, 3.2, 0.3, 4.6], "600 to 650": [3.8, 0.264, 1.8, 0.27, 3.2], "650 to 700": [3.2, 0.29, 1.5, 0.3, 1.4], "700 to 750": [3.4, 0.273, 1.3, 0.24, 1.5], "750 to 800": [2.7, 0.19, 0.6, 0.17, 1.3], "800 to 850": [1.0, 0.116, 0.1, 0.07, 0.8], "850 to 900": [0.3, 0.074, 0.0, 0.02, 0.3], "900 to 950": [0.1, 0.011, 0.0, 0.01, 0.1]}}, "dielectric_response": {"method": "Perturbation theory in r²SCAN+rVV10 by our DFT code, on a shifted 2×2×2 mesh, with the ions' part from the harmonic modes at Γ. One soft mode can dominate that part in a cell, so these are medians over every cell.", "known_error": "These weren't themselves checked against measurements. In 356 oxide cells both constants were a median 2% above those of a method in VASP, whose static constant erred by about 25% against measured oxides. That one was 1.6 to 1.8 times too high for five of nine films with much La or Zr, and only 0.4 to 0.6 of the four highest measured constants, those of Nb₂O₅, SrTa₂O₆, LaLuO₃ and a bismuth borate.", "electronic_dielectric_constant": 4.65, "static_dielectric_constant": 22.8, "mean_born_charges_e": {"Hf": 5.07, "O": -2.57, "Zr": 5.16}}, "notes_on_the_results": {"remarks": ["1 of the 6 melts showed Bragg peaks at first, and ended amorphous only when cooled again, faster."]}, "run_times": ["r²SCAN+rVV10 relaxation, perturbation theory with a field and Allen–Feldman sums in our DFT code, 6 runs (99 to 102 atoms): 641 to 801 s each on 16 vCPUs (AMD EPYC)."]}